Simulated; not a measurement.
{"film": "amorphous In–Ga oxide (In:Ga = 2:1)", "defect": "an oxygen vacancy", "method": "Plane-wave PAW DFT in VASP 6.6.1, with the potentials In_d, Ga_d_GW, Zn, O and H, at 450 eV, in a periodic amorphous cell of about 72 metal atoms, made self-consistent at the one k-point (¼, ¼, ¼). Each run begins with a rough one in PBEsol, which in a charged cell gives a BRMIX warning, as it starts from neutral atoms. Every run is a single point at a structure that r²SCAN relaxed in our DFT code, in a cell that a learned potential had quenched. A defect's structure is a minimum from a search about one site. It needn't be the lowest there, nor its charge the stable one. The cell has one defect for about 100 O, and a uniform background cancels any charge. Its O are matched to the perfect film's by the least movement, which also names any vacant site, and a distance from the defect is from the nearest of that site and its H. The O K edge is the absorption of X-rays by one O's 1s electron, in the dipole approximation, as the mean of three polarisations. The cell is made self-consistent, without spin, with a whole 1s electron or half of one taken from that O and from the cell, in the meta-GGA r²SCAN or LAK. With that density held, the empty levels are found at four special k-points. A line's energy is its level, plus the cost in total energy of the whole hole in the same functional, plus one constant for each method, which puts crystalline ZnO's highest peak at 537.6 eV, the median of seven published spectra, which span 1.1 eV. Lines are Gaussians, 1 eV wide at half height, and there are no vibrations or excitations of a second electron. Everything is for 528 to 548 eV. The edge is where the cross-section first reaches 0.25 Mb, the mean energy is weighted by it, and a peak is a maximum that stands out by 3% of the highest. An initial-state shift is the depth of r²SCAN's 1s level with no hole, less the mean in the perfect cell. For that, the levels of the half of the atoms that lie furthest from the defect are aligned with the perfect cell's. The O is the hydroxyl's, or at a vacancy the one within 4 Å whose level the vacancy changes most, up or down. It's compared with the O at the same site of the perfect film. A film's spectrum would be the mean over all its O. In, Ga and Zn count as bonded to O within 2.65, 2.35 and 2.5 Å, and to H within 2.45, 2.2 and 2.25, and H to O within 1.3.", "film's_making": "The film is modelled by 8 cubic, periodic and stoichiometric cells of 180 atoms, with no surface and no hydrogen of their own. A learned potential cooled each from a melt, at 10 K/ps from 1,900 to 700 K, at no pressure. r²SCAN relaxed the cells to zero pressure, though a cube keeps a shear stress of about 1 GPa, and aged them: it put a vacancy (neutral, and +2) or a proton at each O, or a hydride beside each metal atom, relaxed, undid that and relaxed again, and kept any form that was over 0.04 eV lower with no O–O or metal–metal bond. A wider search can still find lower ones. A sputtered or ALD film isn't made so, and its structure may differ.", "known_errors": "At three sites in r²SCAN with a whole hole, a 3×3×3 mesh in place of the four k-points changed the cross-section by 1% on average, and moved the edge and peaks by at most 0.1 eV, though a faint peak can come or go. No larger cell was tried, and no second code has repeated a spectrum.", "lab_check": "Six measured peaks of crystalline β-Ga₂O₃, In₂O₃ and Mg(OH)₂ were compared with our nearest ones. On the scale that we had fixed beforehand, from the highest peaks of ZnO and MgO, r²SCAN's with a whole hole were 1.0 eV off on average, or 30% of the peaks' spacing, which misses our bar of 15%. That matched different peaks of MgO, so after seeing the spectra we set the scale here on ZnO alone. On it the miss is 0.5 eV (15%) with a whole hole in either functional, which is no fresh test. Half a hole does as well on the oxides, but gives no separate first peak in the hydroxide. The heights weren't checked, and we found no measured spectrum of a film like these or of a defect.", "series": "O K edges: oxygen vacancies in amorphous In–Ga oxide (In:Ga = 2:1)", "cell": {"name": "cell 5, site 123", "atoms_with_no_defect": "In48 Ga24 O108", "side_Å": 13.2, "film's_density_g/cm³": 6.44}, "charge": "0", "metals_about_the_vacant_site_in_the_perfect_film": "In4", "atoms_within_4_Å_of_the_defect_or_described_below,_by_their_numbers_in_this_cell,_xyz_in_Å": "the vacant site: 0.00 0.00 0.00; In 11: 0.84 -0.95 -1.33; In 8: -1.16 1.36 -0.64; In 44: -1.27 -0.94 1.82; In 16: 1.94 0.92 1.22; O 144: -0.11 -2.52 -0.11; O 136: 0.14 2.34 1.03; O 174: 2.51 -0.63 -0.03; O 83: 0.32 0.31 2.62; O 105: -2.46 0.53 0.89; O 154: 2.10 0.33 -2.68; O 170: -0.45 2.74 -2.04; Ga 55: -0.58 2.05 2.77; O 117: -2.85 0.63 -1.96; O 140: -2.73 -2.20 0.68; Ga 63: -1.74 -3.29 -0.70; O 178: 3.14 2.21 0.01; O 82: -0.67 -0.15 -3.82; O 94: -2.64 -2.10 -1.93; In 4: -3.82 -0.72 -0.30; Ga 54: -2.25 -0.76 -3.17; O 177: -0.89 -2.75 2.74; O 151: -2.30 3.25 -0.19", "about_this_form": ["In r²SCAN this form's highest filled level lies 0.3 to 0.7 eV under the conduction edge. ", "The perfect film here is a lower form of the cell, to which the search for this defect led."], "O": "atom 83", "is": "the most changed O within 4 Å", "neighbours_(and_how_many_O_each_metal_has)": "Ga at 1.97 Å (4 O), In at 2.17 Å (5 O), In at 2.22 Å (6 O), In at 2.24 Å (5 O)", "from_the_defect_Å": 2.65, "in_the_perfect_film": "Ga at 1.94 Å (4 O), In at 2.17 Å (5 O), In at 2.18 Å (6 O), In at 2.24 Å (6 O)", "moved_from_there_Å": 0.24, "initial-state_shift_in_r²SCAN_eV": 0.94, "of_which_the_change_from_the_perfect_film_eV": 0.32, "absorption_in_the_perfect_film": {"cross-section_in_Mb_at_every_0.5_eV_from_528_eV": {"r²SCAN, whole hole": "0.00 0.00 0.00 0.00 0.00 0.00 0.01 0.04 0.13 0.40 0.94 1.52 1.51 1.02 0.66 0.51 0.48 0.49 0.51 0.55 0.56 0.61 0.66 0.70 0.69 0.63 0.59 0.54 0.49 0.47 0.44 0.39 0.36 0.37 0.39 0.40 0.37 0.32 0.30 0.31 0.31", "r²SCAN, half a hole": "0.00 0.00 0.00 0.00 0.00 0.01 0.03 0.09 0.20 0.40 0.79 1.33 1.58 1.31 0.94 0.72 0.60 0.56 0.59 0.63 0.70 0.72 0.76 0.83 0.83 0.79 0.73 0.68 0.64 0.59 0.50 0.44 0.45 0.47 0.48 0.47 0.41 0.37 0.36 0.35 0.35", "LAK, whole hole": "0.00 0.00 0.00 0.00 0.00 0.00 0.01 0.04 0.15 0.44 0.99 1.51 1.44 0.97 0.64 0.50 0.47 0.46 0.48 0.52 0.53 0.57 0.61 0.67 0.66 0.61 0.58 0.53 0.48 0.46 0.44 0.40 0.37 0.37 0.38 0.39 0.36 0.31 0.28 0.29 0.30"}, "peaks_in_eV_(and_Mb)": {"r²SCAN, whole hole": "533.7 (1.62), 539.7 (0.71)", "r²SCAN, half a hole": "533.9 (1.58), 539.7 (0.84), 545.1 (0.48)", "LAK, whole hole": "533.7 (1.57), 539.7 (0.68)"}, "edge_eV": {"r²SCAN, whole hole": 532.27, "r²SCAN, half a hole": 532.15, "LAK, whole hole": 532.23}, "mean_energy_eV": {"r²SCAN, whole hole": 538.54, "r²SCAN, half a hole": 538.72, "LAK, whole hole": 538.51}}, "absorption_with_the_defect": {"cross-section_in_Mb_at_every_0.5_eV_from_528_eV": {"r²SCAN, whole hole": "0.00 0.00 0.00 0.00 0.00 0.00 0.01 0.05 0.21 0.63 1.25 1.57 1.34 0.84 0.53 0.47 0.54 0.56 0.52 0.52 0.58 0.66 0.69 0.65 0.58 0.54 0.51 0.48 0.44 0.41 0.38 0.34 0.32 0.32 0.34 0.36 0.38 0.35 0.34 0.34 0.35", "r²SCAN, half a hole": "0.00 0.00 0.00 0.00 0.00 0.01 0.03 0.11 0.33 0.76 1.16 1.39 1.43 1.12 0.76 0.69 0.70 0.63 0.58 0.62 0.74 0.83 0.82 0.75 0.71 0.69 0.65 0.61 0.57 0.51 0.43 0.38 0.36 0.38 0.42 0.43 0.41 0.39 0.40 0.39 0.37", "LAK, whole hole": "0.00 0.00 0.00 0.00 0.00 0.00 0.01 0.06 0.23 0.67 1.30 1.57 1.26 0.76 0.50 0.46 0.53 0.53 0.49 0.50 0.55 0.63 0.66 0.62 0.55 0.52 0.50 0.47 0.43 0.40 0.39 0.35 0.33 0.33 0.34 0.36 0.37 0.34 0.33 0.33 0.34"}, "peaks_in_eV_(and_Mb)": {"r²SCAN, whole hole": "533.5 (1.57), 536.4 (0.56), 538.9 (0.69)", "r²SCAN, half a hole": "533.8 (1.45), 538.6 (0.84), 545.3 (0.44)", "LAK, whole hole": "533.4 (1.57), 536.2 (0.54), 538.9 (0.66)"}, "edge_eV": {"r²SCAN, whole hole": 532.07, "r²SCAN, half a hole": 531.86, "LAK, whole hole": 532.04}, "mean_energy_eV": {"r²SCAN, whole hole": 538.35, "r²SCAN, half a hole": 538.42, "LAK, whole hole": 538.33}}, "change_from_the_perfect_film_eV": {"edge": {"r²SCAN, whole hole": -0.2, "r²SCAN, half a hole": -0.29, "LAK, whole hole": -0.19}, "mean energy": {"r²SCAN, whole hole": -0.19, "r²SCAN, half a hole": -0.3, "LAK, whole hole": -0.19}}, "run_times": ["r²SCAN ground state, with core levels and field gradients, in VASP, 2 runs (179 to 180 atoms): 489 to 559 s each on 16 vCPUs (AMD EPYC, Intel Xeon).", "r²SCAN single point with a core hole, and its absorption at that density, in VASP, 2 runs (179 to 180 atoms): 1,770 to 3,251 s each on 16 vCPUs (AMD EPYC).", "r²SCAN single point with half a core hole, and its absorption at that density, in VASP, 2 runs (179 to 180 atoms): 3,682 to 3,889 s each on 16 vCPUs (AMD EPYC).", "LAK single point with a core hole, and its absorption at that density, in VASP, 2 runs (179 to 180 atoms): 3,768 to 3,895 s each on 16 vCPUs (AMD EPYC).", "LAK ground state, with core levels and field gradients, in VASP, 2 runs (179 to 180 atoms): 1,110 to 1,266 s each on 16 vCPUs (AMD EPYC)."]}